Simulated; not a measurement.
{"subject": "A step of wet etching: the Si–H bond of Si(GeH₃)(SiH₃)(OH)–H, attacked in water by HO₂⁻, as an oxidant, with 3 further water molecules", "context": "The cluster is a free molecule that stands for one site of SiGe, with no lattice to hold it. The etchant is met in the SC-1 clean. Clusters and etchants are crossed systematically, so this needn't be a workable etch, and one step's rate isn't a film's etch rate.", "cluster_smiles": "O[Si:1]([SiH3])([GeH3])[H:2]", "etchant_smiles": "[O-:3][OH:4]", "numbered_atoms": "1 is the centre, 2 leaves it, and 3 or an atom like it attacks, and parts from 4. Protons on N, O, S and halogens are free to move, so the names are of the starting forms.", "total_charge": -1, "method": {"search": "A learned potential (OrbMol-v2), with a correction for the solvent that we fitted to DFT, searched at random for the complexes, intermediates and saddles, with protons passing directly or by way of the other molecules. It kept only paths on which the named etchant breaks the named bond, though a water may bind the centre too, and which leave the cluster's other bonds whole. So an attack by another of the molecules, on another bond or on a capping group may be faster. Most of that search ran on a quicker network that we taught to copy the potential, which then refined the lowest. All structures are closed shells, so no path by way of radicals, or of the solid's own electrons and holes, was searched.", "structures_and_vibrations": "B3LYP-D4 in PySCF, in a C-PCM continuum of water with SMD's radii (but at least 2 Å for metals), then converged the lowest candidates, followed each saddle downhill to both its ends by relaxations in short steps, and gave the vibrations, by differences of its forces. Its basis is def2-SVP on H to F, and def2-TZVP on heavier atoms without the main groups' f functions, with diffuse functions on N, chalcogens and halogens. Every structure, vibration and energy here is from DFT or beyond. ", "energies": "Final energies are single points by PySCF, in the def2-TZVPD basis with density fitting, in SMD's continuum of water at 25 °C, with SMD18's radii for Br and I and at least 2 Å for each metal. Elements past Kr have def2's scalar-relativistic core potentials, and there is no other relativity, no spin–orbit coupling and no counterpoise correction. The second continuum is C-PCM, with 1.2 times the van der Waals radii (1.32 Å for H, and at least 2.4 Å for metals) and no surface tensions. The values in a vacuum are on the same structures. There most ions with two or more negative charges don't bind their last electrons, which only the basis holds in. CCSD(T) is a composite estimate of its basis limit in a vacuum, with ωB97M-V's solvation energy added: Hartree–Fock in quadruple zeta, MP2's correlation extrapolated from triple and quadruple zeta (both by PySCF), and Psi4's DLPNO-CCSD(T) less its local MP2 in triple zeta, with its normal cut-offs, but for a tight one on pairs and looser ones on triples. The bases are jun-cc-pV(n+d)Z for H, B to F and Al to Cl, cc-pwCVnZ for the d block, and aug-cc-pwCVnZ less its highest diffuse shell for the heavier p block, with core potentials from Cu on. The d block's outer cores and the heavier p block's d shells are correlated, and other cores are frozen. On 14 small reactions of ours, the local approximation was 0.014 eV (0.6% of their mean size) from canonical CCSD(T) on average, and at most 0.04 eV (3%), and bound every complex a little too weakly.", "charges_and_bond_orders": "Charges, Wiberg's bond orders (both in intrinsic atomic orbitals) and frontier levels are ωB97M-V's in SMD. Atoms are numbered by their lines in that point's own structure, and angles are in degrees.", "free_energies": "A free energy adds to each method's energy the zero-point and thermal terms of a rigid rotor and harmonic oscillator, with Grimme's free-rotor entropy for soft modes, at 1 mol/L. Each state is the lowest arrangement that was found for it, with no symmetry number or entropy of conformers, so values are for one bond. Changes of conformer and of hydrogen bonds, the moves of protons away from an intermediate's centre or within the reactants' and products' complexes, and a metal's uptake of water are all taken to be fast.", "barriers_and_rates": "The barrier is the largest rise in free energy along the path, from the separate reactants, their complex, or any intermediate that is reached before that rise's top. B3LYP-D4, with estimated thermal terms, judges which minima off the path are so reached. But where such a minimum seemed deep enough to raise the barrier, and its way in lay within about 30 kJ/mol of that top, ωB97M-V at 25 °C settles it for all methods. Every method's barrier is along the path that is lowest by ωB97M-V, which needn't be its own lowest. Rates are Eyring's, with no tunnelling or recrossing. The continuum is that of pure water at 25 °C at every temperature, which is a rough stand-in for a hot or concentrated bath, and its own entropy is counted in the energy. Bringing molecules together costs a gas's entropy here, so a barrier from the separate reactants probably grows too fast with temperature, by roughly 15 kJ/mol in 100 K, and these rates give no reliable activation energy."}, "known_errors": "These calculations missed their check against measurements, in every method. On 31 measured rates of molecules in water, ωB97M-V's barriers are 13 kJ/mol (17%) off on average, which is over a hundredfold in rate. It orders 49 of 53 clearly different pairs of molecules' rates rightly, but its differences are about as far off as the measured ones are large. Against 19 etch rates of Si, Ge and their compounds, each taken as one site's barrier, it's 27 kJ/mol (30%) off, and orders only 16 of 21 clear pairs rightly, so it doesn't predict selectivities. Its 22 activation energies are 30 kJ/mol (51%) too low on average. No molecule tested an oxidation, fluoride's attack on Si, or any bond of Si or Ge but Si–O, and nothing tested HfO₂, ZrO₂, a low-k film or any III–V compound but AlN. For Si–Si and Si–H bonds, ωB97M-V's barriers are 4 kJ/mol (5%) off on average against five etch rates of silicon, in baths with no oxidant. In our oxidations by peroxides, ωB97M-V is on average 14 kJ/mol (about 12% of the barrier) above CCSD(T) at 100 highest saddles whose O–O is over 1.7 Å, by up to 49, but on average level with it at 292 shorter ones. So a barrier with a long O–O is probably too high, and its choice between two mechanisms with unlike O–O lengths is unreliable. The products' complex is the lowest oxidised form that was found, which may lie further steps beyond the last saddle. In our own tests, three new searches in place of the one, with an earlier and less thorough way of following them up, moved 102 barriers by 4 kJ/mol (6%) on average, 13 of them by over 10, and by at most 26. Converging and vibrating the structures again in a triple-zeta basis on every atom moved 21 smaller cases' barriers by 1.2 kJ/mol (1.4%) on average, and by at most 4. The forces leave out the grid's response. Adding it, on a finer grid, moved 34 structures' free energies by 0.3 kJ/mol on average (0.4% of a typical barrier), and by at most 3.", "separate_reactants": {"about": "The zero of every level is the cluster alone at 1 mol/L, and the etchant together with its waters at 1 mol/L, each in the continuum. The etchant's waters are arranged as in a further search, for forms with fewer hydrogen bonds, whose softer vibrations lower the free energy. ", "cluster": {"centre": "Si2", "centre's_charge": 0.74, "centre's_neighbours": [{"atoms": "Si2–H6", "group": "H, which leaves", "length_ang": 1.485, "bond_order": 0.93, "charge": -0.14}, {"atoms": "Si2–O1", "group": "OH", "length_ang": 1.676, "bond_order": 0.74, "charge": -0.91, "hydrogen_bonds_accepted": 0, "angle_from_the_leaving_atom": 104}, {"atoms": "Si2–Si3", "group": "SiH₃", "length_ang": 2.354, "bond_order": 0.96, "charge": 0.35, "angle_from_the_leaving_atom": 109}, {"atoms": "Si2–Ge4", "group": "GeH₃", "length_ang": 2.399, "bond_order": 0.95, "charge": 0.18, "angle_from_the_leaving_atom": 109}], "highest_filled_eV": -9.177, "lowest_empty_eV": 0.84}, "etchant_with_its_waters": {"molecules": "HO₂⁻ + 3 H₂O", "highest_filled_eV": -8.871, "imaginary_modes_counted_as_real_per_cm": ["54i"]}}, "mechanism": "oxidation in several steps", "lowest_path_found": [{"point": "the reactants' complex", "molecules": "GeSi₂H₇O⁻ + H₂O₂ + 3 H₂O", "free_energy_at_25_C_kJ_per_mol": {"ωB97M-V": 1.1, "PBE0-D3(BJ)": -3.3, "r²SCAN-D4": -5.8, "LC-ωPBE-D3(BJ)": 3.0, "ωB97M-V in C-PCM": -5.2}, "energy_without_thermal_terms_by_ωB97M-V_kJ_per_mol": -70.0, "centre": "Si2", "centre's_charge": 0.76, "centre's_neighbours": [{"atoms": "Si2–H5", "group": "H, which leaves", "length_ang": 1.499, "bond_order": 0.88, "charge": -0.18}, {"atoms": "Si2–O1", "group": "O", "length_ang": 1.621, "bond_order": 0.89, "charge": -1.01, "hydrogen_bonds_accepted": 3, "angle_from_the_leaving_atom": 113}, {"atoms": "Si2–Si3", "group": "SiH₃", "length_ang": 2.359, "bond_order": 0.94, "charge": 0.32, "angle_from_the_leaving_atom": 107}, {"atoms": "Si2–Ge4", "group": "GeH₃", "length_ang": 2.406, "bond_order": 0.92, "charge": 0.14, "angle_from_the_leaving_atom": 106}]}, {"point": "saddle 1", "what": "Between the two ends of its descents, Si2–O6 forms.", "unstable_mode_per_cm": "94i", "that_mode_mostly_changes": ["Si2–O6"], "free_energy_at_25_C_kJ_per_mol": {"ωB97M-V": 29.4, "PBE0-D3(BJ)": 35.5, "r²SCAN-D4": 28.1, "LC-ωPBE-D3(BJ)": 38.1, "ωB97M-V in C-PCM": 22.6}, "energy_without_thermal_terms_by_ωB97M-V_kJ_per_mol": -48.2, "centre": "Si2", "centre's_charge": 0.76, "centre's_neighbours": [{"atoms": "Si2–H5", "group": "H, which leaves", "length_ang": 1.514, "bond_order": 0.84, "charge": -0.22}, {"atoms": "Si2–O1", "group": "OH", "length_ang": 1.688, "bond_order": 0.72, "charge": -0.89, "hydrogen_bonds_accepted": 1, "angle_from_the_leaving_atom": 96}, {"atoms": "Si2–Si3", "group": "SiH₃", "length_ang": 2.345, "bond_order": 0.95, "charge": 0.35, "angle_from_the_leaving_atom": 105}, {"atoms": "Si2–Ge4", "group": "GeH₃", "length_ang": 2.399, "bond_order": 0.92, "charge": 0.16, "angle_from_the_leaving_atom": 98}, {"atoms": "Si2–O6", "group": "O(O)", "length_ang": 2.311, "bond_order": 0.19, "charge": -0.54, "hydrogen_bonds_accepted": 2, "angle_from_the_leaving_atom": 176}]}, {"point": "intermediate 1", "what": "an adduct", "molecules": "GeSi₂H₉O₃⁻ + 3 H₂O", "free_energy_at_25_C_kJ_per_mol": {"ωB97M-V": 7.7, "PBE0-D3(BJ)": 11.8, "r²SCAN-D4": 1.9, "LC-ωPBE-D3(BJ)": 25.8, "ωB97M-V in C-PCM": -3.4}, "energy_without_thermal_terms_by_ωB97M-V_kJ_per_mol": -70.7, "centre": "Si2", "centre's_charge": 0.97, "centre's_neighbours": [{"atoms": "Si2–H5", "group": "H, which leaves", "length_ang": 1.491, "bond_order": 0.85, "charge": -0.2}, {"atoms": "Si2–O1", "group": "OH", "length_ang": 1.704, "bond_order": 0.67, "charge": -0.88, "hydrogen_bonds_accepted": 1, "angle_from_the_leaving_atom": 117}, {"atoms": "Si2–Si3", "group": "SiH₃", "length_ang": 2.356, "bond_order": 0.9, "charge": 0.29, "angle_from_the_leaving_atom": 122}, {"atoms": "Si2–Ge4", "group": "GeH₃", "length_ang": 2.627, "bond_order": 0.64, "charge": -0.08, "angle_from_the_leaving_atom": 87}, {"atoms": "Si2–O6", "group": "O(O)", "length_ang": 1.801, "bond_order": 0.49, "charge": -0.56, "hydrogen_bonds_accepted": 1, "angle_from_the_leaving_atom": 94}]}, {"point": "saddle 2", "what": "Between the two ends of its descents, H5–O6 forms, Si2–H5 breaks, O6–O7 breaks and H11 moves from O1 to O7.", "unstable_mode_per_cm": "633i", "that_mode_mostly_changes": ["H5–O6", "O6–O7"], "free_energy_at_25_C_kJ_per_mol": {"ωB97M-V": 64.9, "PBE0-D3(BJ)": 51.8, "r²SCAN-D4": 17.6, "LC-ωPBE-D3(BJ)": 91.4, "ωB97M-V in C-PCM": 55.1}, "energy_without_thermal_terms_by_ωB97M-V_kJ_per_mol": -8.9, "centre": "Si2", "centre's_charge": 0.91, "centre's_neighbours": [{"atoms": "Si2–H5", "group": "H, which leaves", "length_ang": 1.625, "bond_order": 0.53, "charge": -0.17}, {"atoms": "Si2–O1", "group": "OH", "length_ang": 1.725, "bond_order": 0.6, "charge": -0.92, "hydrogen_bonds_accepted": 1, "angle_from_the_leaving_atom": 159}, {"atoms": "Si2–Si3", "group": "SiH₃", "length_ang": 2.353, "bond_order": 0.92, "charge": 0.31, "angle_from_the_leaving_atom": 92}, {"atoms": "Si2–Ge4", "group": "GeH₃", "length_ang": 2.407, "bond_order": 0.89, "charge": 0.13, "angle_from_the_leaving_atom": 90}, {"atoms": "Si2–O6", "group": "O(O)", "length_ang": 1.727, "bond_order": 0.62, "charge": -0.56, "hydrogen_bonds_accepted": 1, "angle_from_the_leaving_atom": 62}], "other_changing_bonds": [{"atoms": "H5–O6", "length_ang": 1.735, "bond_order": 0.2}, {"atoms": "O6–O7", "length_ang": 1.699, "bond_order": 0.72}]}, {"point": "the products' complex", "molecules": "GeSi₂H₇O₂⁻ + 4 H₂O", "free_energy_at_25_C_kJ_per_mol": {"ωB97M-V": -435.0, "PBE0-D3(BJ)": -431.8, "r²SCAN-D4": -435.7, "LC-ωPBE-D3(BJ)": -433.0, "ωB97M-V in C-PCM": -438.2}, "energy_without_thermal_terms_by_ωB97M-V_kJ_per_mol": -508.3, "centre": "Si2", "centre's_charge": 1.13, "centre's_neighbours": [{"atoms": "Si2–H5", "group": "H(O), which leaves", "length_ang": 2.269, "bond_order": 0, "charge": 0.38}, {"atoms": "Si2–O1", "group": "O", "length_ang": 1.609, "bond_order": 0.91, "charge": -1.03, "hydrogen_bonds_accepted": 3}, {"atoms": "Si2–Si3", "group": "SiH₃", "length_ang": 2.36, "bond_order": 0.91, "charge": 0.3}, {"atoms": "Si2–Ge4", "group": "GeH₃", "length_ang": 2.415, "bond_order": 0.86, "charge": 0.09}, {"atoms": "Si2–O6", "group": "OH", "length_ang": 1.67, "bond_order": 0.73, "charge": -0.94, "hydrogen_bonds_accepted": 0}]}], "barrier": {"at_25_C_kJ_per_mol": {"ωB97M-V": 64.9, "PBE0-D3(BJ)": 55.1, "r²SCAN-D4": 33.9, "LC-ωPBE-D3(BJ)": 91.4, "ωB97M-V in C-PCM": 60.3}, "range_over_the_methods_kJ_per_mol": 57.5, "that_range_as_percent_of_ωB97M-V's_barrier": 89, "by_ωB97M-V_it_runs": "from the separate reactants to saddle 2", "its_parts_by_ωB97M-V_kJ_per_mol": {"energy_in_a_vacuum": -103.0, "the_continuum": 94.0, "zero_point_energy": 10.5, "thermal_enthalpy": -5.1, "minus_T_times_entropy": 68.4}, "the_same_rise_by_the_structures'_B3LYP-D4_kJ_per_mol": 62.3}, "rates": [{"celsius": 25, "barrier_by_ωB97M-V_kJ_per_mol": 64.9, "log10_of_the_rate_per_second_with_1_mol_per_L_of_etchant": {"ωB97M-V": 1.4, "PBE0-D3(BJ)": 3.1, "r²SCAN-D4": 6.9, "LC-ωPBE-D3(BJ)": -3.2, "ωB97M-V in C-PCM": 2.2}, "log10_of_the_dilute_rate_constant_from_the_separate_reactants_by_ωB97M-V_L_per_mol_s": 1.4}, {"celsius": 80, "barrier_by_ωB97M-V_kJ_per_mol": 76.9, "log10_of_the_rate_per_second_with_1_mol_per_L_of_etchant": {"ωB97M-V": 1.5, "PBE0-D3(BJ)": 3.4, "r²SCAN-D4": 7.0, "LC-ωPBE-D3(BJ)": -2.4, "ωB97M-V in C-PCM": 2.9}}], "net_reaction": {"about": "That bond's reaction with the neutral reagent, between separate molecules in the continuum with no explicit water, each at 1 mol/L but for water, which is pure. The path's own products may differ from these, as by taking up water. Against eight measured equilibria, ωB97M-V's net reactions are 28 kJ/mol (109%) too favourable for the four in which HF replaces a borate's OH, and 6 (47%) off on average for the rest.", "smiles": "OO + O[SiH]([SiH3])[GeH3] >> O + O[Si](O)([SiH3])[GeH3]", "free_energy_at_25_C_kJ_per_mol": {"ωB97M-V": -433.0, "PBE0-D3(BJ)": -424.9, "r²SCAN-D4": -427.9, "LC-ωPBE-D3(BJ)": -433.3, "CCSD(T)": -444.0, "ωB97M-V in C-PCM": -430.5}, "energy_without_thermal_terms_by_ωB97M-V_kJ_per_mol": -449.6}, "starts_in_the_search": 8202, "series": ["Si(SiH₃)(OH)R–H, in which what changes is the group R on the centre", "Si(GeH₃)(SiH₃)(OH)–H with each etchant"], "structures_ang": {"the separate cluster": ["O -0.870 0.251 2.010", "Si 0.245 -0.109 0.812", "Si 0.818 1.804 -0.434", "Ge -0.546 -1.853 -0.632", "H -1.740 0.580 1.734", "H 1.436 -0.590 1.557", "H 1.829 1.445 -1.465", "H 1.385 2.869 0.438", "H -0.383 2.350 -1.122", "H -1.833 -1.417 -1.363", "H -0.860 -3.142 0.160", "H 0.521 -2.188 -1.696"], "the reactants' complex": ["O 0.097 -0.195 0.930", "Si 1.346 0.324 0.036", "Si 2.184 2.397 0.787", "Ge 0.726 0.594 -2.274", "H 2.498 -0.636 0.044", "O -0.073 -3.141 -0.281", "O -0.322 -2.736 1.085", "O -0.488 1.126 3.161", "O -2.292 0.124 -0.163", "O -2.351 -2.266 -1.437", "H -0.921 -2.885 -0.739", "H 2.688 2.336 2.189", "H 1.133 3.452 0.741", "H 3.313 2.856 -0.072", "H 0.223 -0.723 -2.913", "H 1.904 1.094 -3.146", "H -0.416 1.626 -2.442", "H -0.132 -1.734 1.054", "H 0.261 0.987 3.759", "H -0.250 0.614 2.335", "H -1.385 0.046 0.265", "H -2.208 0.855 -0.794", "H -3.137 -2.741 -1.126", "H -2.398 -1.373 -1.001"], "saddle 1": ["O -1.397 -0.016 -1.689", "Si 0.077 0.734 -1.355", "Si 0.001 2.774 -0.201", "Ge 2.080 -0.500 -0.885", "H 0.392 1.114 -2.786", "O -0.451 0.004 0.774", "O -1.898 0.019 0.986", "O -0.211 -2.654 0.859", "O -1.095 -2.870 -1.796", "O 0.630 0.669 3.116", "H -1.921 -0.140 -0.870", "H 1.127 2.872 0.770", "H -1.266 2.890 0.579", "H 0.077 3.984 -1.072", "H 2.078 -1.910 -1.525", "H 3.274 0.260 -1.520", "H 2.423 -0.686 0.610", "H -2.077 0.939 1.252", "H -0.875 -2.952 1.499", "H -0.275 -1.654 0.865", "H -0.787 -2.905 -0.862", "H -1.229 -1.911 -1.939", "H 1.088 1.508 2.963", "H 0.236 0.434 2.227"], "intermediate 1": ["O -0.990 -0.798 -0.451", "Si -0.920 0.716 0.328", "Si 0.501 1.079 2.171", "Ge -2.759 -0.001 2.061", "H -1.872 1.764 -0.142", "O 0.409 1.268 -0.755", "O 0.008 1.400 -2.157", "O 1.373 -2.126 -1.006", "O 2.909 0.187 -0.725", "O 0.937 -0.854 -3.415", "H -1.677 -1.395 -0.124", "H 1.829 1.727 1.948", "H -0.225 1.915 3.170", "H 0.771 -0.234 2.825", "H -3.983 -0.802 1.478", "H -3.483 1.242 2.693", "H -2.434 -0.850 3.343", "H 0.332 0.556 -2.571", "H 0.522 -1.718 -0.721", "H 2.040 -1.437 -0.789", "H 2.033 0.651 -0.715", "H 3.341 0.444 0.104", "H 1.113 -1.445 -2.642", "H 0.225 -1.290 -3.908"], "saddle 2": ["O -0.945 -0.748 -1.208", "Si -0.764 -0.584 0.500", "Si -2.320 -2.131 1.350", "Ge -1.552 1.679 0.729", "H -0.023 -0.460 1.941", "O 0.904 -1.022 0.587", "O 1.571 -1.570 -0.877", "O 2.660 0.787 -1.746", "O 0.066 1.476 -2.625", "O 2.435 1.331 1.030", "H -0.248 -1.332 -1.565", "H -1.710 -3.487 1.490", "H -2.787 -1.729 2.708", "H -3.539 -2.302 0.504", "H -2.559 2.164 -0.346", "H -2.252 1.870 2.101", "H -0.385 2.703 0.712", "H 2.094 -2.307 -0.517", "H 2.359 -0.126 -1.515", "H 2.712 1.209 -0.863", "H -0.401 0.742 -2.169", "H 1.004 1.329 -2.370", "H 1.759 2.011 1.182", "H 1.922 0.495 0.967"], "the products' complex": ["O -0.809 -0.232 -0.533", "Si 0.065 -0.212 0.818", "Si -0.306 -2.119 2.158", "Ge 2.402 -0.038 0.237", "H -0.148 1.965 1.421", "O -0.285 1.072 1.828", "O -1.008 2.116 -1.723", "O 0.328 -1.283 -2.728", "O -2.930 -1.819 -0.658", "O 0.058 3.412 0.427", "H 1.259 -1.410 -2.490", "H 0.591 -2.146 3.348", "H -1.709 -2.192 2.659", "H -0.045 -3.365 1.384", "H 2.867 -1.163 -0.723", "H 2.715 1.296 -0.490", "H 3.358 -0.095 1.457", "H -0.945 1.199 -1.310", "H -0.085 -0.904 -1.902", "H -0.435 2.080 -2.503", "H -3.513 -1.552 0.067", "H -2.144 -1.200 -0.593", "H -0.286 3.035 -0.424", "H 1.004 3.555 0.273"]}, "run_times": ["search by a learned potential (OrbMol-v2) plus a model of solvation (24 atoms): 573 s on 32 vCPUs (AMD EPYC).", "convergence of saddles, with the descents to their ends, by B3LYP-D4 in C-PCM water, in PySCF, 2 runs (24 atoms): 548 to 702 s each on 8 vCPUs (AMD EPYC).", "relaxation of the lowest candidates by B3LYP-D4 in C-PCM water, in PySCF, 3 runs (24 atoms): 276 to 471 s each on 8 vCPUs (AMD EPYC, Intel Xeon).", "vibrations by B3LYP-D4 in C-PCM water, in PySCF, 6 runs (13 to 24 atoms): 114 to 875 s each on 16 vCPUs (AMD EPYC, Intel Xeon).", "search by a learned potential (OrbMol-v2) plus a model of solvation, 3 runs (12 to 13 atoms): 18 to 329 s each on 16 vCPUs (AMD EPYC).", "relaxation of the lowest candidates by B3LYP-D4 in C-PCM water, in PySCF, 5 runs (3 to 13 atoms): 17 to 178 s each on 4 vCPUs (AMD EPYC, Intel Xeon).", "vibrations by B3LYP-D4 in C-PCM water, in PySCF, 4 runs (3 to 12 atoms): 7 to 265 s each on 4 vCPUs (AMD EPYC).", "search by a learned potential (OrbMol-v2) plus a model of solvation, 2 runs (3 to 4 atoms): 10 to 60 s each on 4 vCPUs (AMD EPYC).", "def2-TZVPD single points in PySCF, in four functionals in SMD water, and in ωB97M-V also in C-PCM and a vacuum, 10 runs (3 to 24 atoms): 18 to 1,037 s each on 4 vCPUs (AMD EPYC, Intel Xeon)."]}